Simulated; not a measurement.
{"formula": "KFeS2", "space_group": "C2/c", "property": "lattice thermal conductivity", "of": {"temperature_K": 300}, "method": {"name": "the phonons' Boltzmann equation with three-phonon, four-phonon and isotope scattering but none by spins, and wave-like tunnelling between branches, on forces from r²SCAN", "program": "The DFT code, phono3py 4.13 and FourPhonon 1.3, with our own scripts for the force constants", "known_error": "In our test of r²SCAN near 300 K on 7 crystals with such strongly damped phonons, it was typically a factor of 1.4 from the measured value, and mostly too low. None of those was a metal or a magnet, or held hydrogen."}, "notes": ["The conductivity is a mean over directions, for the perfect lattice as it is at 0 K, whether or not that survives to this temperature.", "The force constants were fitted to the forces in 178 randomly displaced supercells, with Born charges found by perturbation theory with PBEsol+U, on the crystal as relaxed in that, with a U of 3.5 eV on Fe.", "The forces are those of the antiferromagnetic state that was calculated, at 0 K. Heat that the spins carry is left out, and so is their scattering of phonons. That scattering would lower the lattice's part, above all where the spins are disordered. In our test at 300 K, MnF₂, MnO and MnTe, and NiO and Fe₂O₃ with a U, came out at 0.7 to 1.4 times their measured conductivities, but Cr₂O₃ at 3.4 times.", "The strongest bonds set the cubic forces' share, which says little of a loosely held atom.", "The carriers' medians are weighted by the heat that each mode carries, and that of the free path needn't be the product of the other two. These medians follow whichever modes still carry the heat, so more scattering can raise them.", "The carriers' speed along a direction is only its part that way, and the figures that name no direction are of the mean.", "Branches are counted from the lowest at each wavevector.", "The phonons' mesh has 1,170 wavevectors, and a listed mode's share of the heat is that of all its equivalent wavevectors together. The modes nearest Γ also stand for the longer waves that the mesh misses, so their shares, and those of the lowest frequencies, depend on the mesh. The four-phonon rates are sampled at random, so the lifetime and share of a mode that is scattered mostly that way can be far off.", "Tunnelling between branches is in the conductivity, and is left out of the shares of the heat and of the medians.", "The heat capacity and the diffusivity too are the vibrations' alone.", "Wavevectors q are in the reciprocal axes of the conventional cell. After ≡ comes the shortest equivalent one.", "The remaining notes are on the crystal's structure and ground state.", "r²SCAN can choose the wrong magnetic order, or give one to a crystal that really has none."], "caution": "Some of these results are doubtful; see the notes after them.", "structure": {"cell": {"a": 7.086, "b": 11.338, "c": 5.42, "beta": 113.23}, "sites": [["K", "4e", 0, 0.1423, 0.25], ["Fe", "4e", 0, 0.5036, 0.25], ["S", "8f", 0.1949, 0.3911, 0.1067]], "relaxed_in": "r²SCAN", "starting_structure": "a measured one from the Crystallography Open Database"}, "values": {"conductivity_W_per_m_K": 1.4, "conductivity_by_axis_W_per_m_K": {"a": 1.0, "b": 0.56, "c": 3.0}, "principal_conductivities_W_per_m_K": [0.56, 0.67, 3.0], "isotopically_pure_conductivity_W_per_m_K": 1.4, "conductivity_in_100_nm_grains_W_per_m_K": 1.3, "conductivity_by_axis_within_one_100_nm_grain_W_per_m_K": {"a": 0.9, "b": 0.49, "c": 2.8}, "frequency_below_which_heat_is_carried_in_100_nm_grains_cm-1": {"50%": 92, "90%": 227}, "percent_of_heat_by_the_lowest_three_branches_in_100_nm_grains": 42, "lattice_thermal_diffusivity_mm2_per_s": 0.93, "isochoric_heat_capacity_MJ_per_m3_K": 1.52, "heat_carriers": {"median_free_path_nm": 4.5, "median_speed_km_per_s": 2.3, "median_lifetime_ps": 1.8, "percent_of_heat_capacity_that_carries_half_the_heat": 4.6}, "heat_carriers_along_the_best_direction": {"median_speed_km_per_s": 2.4, "median_lifetime_ps": 1.5, "percent_of_heat_capacity_that_carries_half_the_heat": 4.3}, "heat_carriers_along_the_worst_direction": {"median_speed_km_per_s": 1.3, "median_lifetime_ps": 4.1, "percent_of_heat_capacity_that_carries_half_the_heat": 0.44}, "frequency_below_which_heat_is_carried_cm-1": {"50%": 79, "90%": 219}, "percent_of_heat_by_frequency_cm-1": {"0 to 50": 37, "50 to 100": 19, "100 to 150": 14, "150 to 200": 15, "200 to 250": 8, "250 to 300": 1, "300 to 350": 4, "over 350": 2}, "percent_of_heat_by_branch": {"1": 14, "2": 15, "3": 18, "4": 5, "5": 2, "6": 1, "7 to 24": 47}, "modes_that_carry_the_most_heat": [{"branch": 3, "at": "q = (0, 1/5, 1/13)", "equivalent_wavevectors": 4, "frequency_cm-1": 29, "speed_km_per_s": 4.5, "lifetime_ps": 9.8, "percent_of_heat": 1.8}, {"branch": 3, "at": "q = (1/9, 0, 0)", "equivalent_wavevectors": 2, "frequency_cm-1": 20, "speed_km_per_s": 3.4, "lifetime_ps": 27, "percent_of_heat": 1.6}, {"branch": 3, "at": "q = (0, 0, 1/13)", "equivalent_wavevectors": 2, "frequency_cm-1": 26, "speed_km_per_s": 5.1, "lifetime_ps": 12, "percent_of_heat": 1.4}, {"branch": 1, "at": "q = (0, 1/5, 0)", "equivalent_wavevectors": 2, "frequency_cm-1": 8, "speed_km_per_s": 1.3, "lifetime_ps": 89, "percent_of_heat": 0.9}, {"branch": 3, "at": "q = (0, 1/5, 0)", "equivalent_wavevectors": 2, "frequency_cm-1": 20, "speed_km_per_s": 3.4, "lifetime_ps": 14, "percent_of_heat": 0.9}, {"branch": 3, "at": "q = (1/9, 1/5, −1/13)", "equivalent_wavevectors": 4, "frequency_cm-1": 31, "speed_km_per_s": 3.8, "lifetime_ps": 5.8, "percent_of_heat": 0.8}, {"branch": 3, "at": "q = (1/9, 0, −1/13)", "equivalent_wavevectors": 2, "frequency_cm-1": 26, "speed_km_per_s": 4.8, "lifetime_ps": 6.3, "percent_of_heat": 0.7}, {"branch": 3, "at": "q = (1/9, 1/5, 0)", "equivalent_wavevectors": 4, "frequency_cm-1": 27, "speed_km_per_s": 3.2, "lifetime_ps": 7.6, "percent_of_heat": 0.7}], "heat_capacity_weighted_anharmonic_linewidth_percent_of_frequency": 4.1, "cubic_forces_at_classical_thermal_displacements_percent_of_harmonic": 21, "four_phonon_percent_of_heat_carrying_phonons_scattering": 20, "tunnelling_percent_of_conductivity": 10}, "ground_state": {"method": "r²SCAN", "program": "dft", "energy_above_hull_meV_per_atom": 0, "magnetic_order": "antiferromagnetic"}, "notes_on_the_results": {"notes": ["The direction of the lowest principal value lies along b.", "The conductivity would be 28% higher without four-phonon scattering, and 1% lower in the relaxation-time approximation.", "Our own correction for the longest sound waves, which phono3py's mesh samples poorly, gives 6% of the conductivity.", "The grains' walls are taken to scatter every phonon. The conductivity in grains includes 0.14 W/(m K) of tunnelling, which was calculated again with the walls' scattering added to the modes' widths. The values by axis within one grain include tunnelling.", "Tunnelling isn't calculated again for the mean values without four-phonon scattering and with one isotope of each element, but is held at 0.14 W/(m K).", "By the fitted force constants, the lowest optical mode at Γ is 53 cm⁻¹, with 72% of its kinetic energy on S and 28% on K; and the lowest mode of the waves that double the cell, at the zone-boundary point q = (1, 0, 0) ≡ (0, 1, 0), is 28 cm⁻¹, with 44% of its kinetic energy on S, 38% on Fe and 18% on K. Under 40 cm⁻¹ the fit can be off by tens of cm⁻¹, and can hide a weak instability. A mode can be low because its atoms are heavy, so these shares needn't show which atom is held most loosely.", "At 300 K its phonons are strongly damped. Heat then also shifts their frequencies, which is left out, and can change the value by a third or more.", "A separate calculation of its harmonic spectrum, by frozen waves, found no imaginary mode at its own wavevectors.", "The remaining notes are on the crystal's structure and ground state.", "Without a U, the gap in r²SCAN of a compound with moments on an open d shell can be several times too narrow."]}, "run_times": {"this_property": ["Drawing of randomly displaced supercells: 2 s on 4 vCPUs (AMD EPYC).", "r²SCAN single point, 170 runs (spin-polarised): from 8 s (24 atoms, 18 k-points) to 25 s (24 atoms, 36 k-points) on 16 vCPUs (AMD EPYC), summing to 43 min.", "r²SCAN single point, 12 runs (24 atoms, 9 k-points, spin-polarised): 25 to 27 s each on 4 vCPUs (AMD EPYC), summing to 5.2 min.", "PBEsol+U single point, 2 runs (8 atoms, spin-polarised): 12 s (48 k-points) and 19 s (216 k-points) on 4 vCPUs (AMD EPYC).", "PBEsol+U relaxation (8 atoms, 48 k-points, spin-polarised, 6 steps): 13 s on 4 vCPUs (AMD EPYC).", "PBEsol+U single point with band energies (8 atoms, 216 k-points, bands at 91 k-points, spin-polarised): 16 s on 16 vCPUs (AMD EPYC).", "PBEsol+U single point with band energies (8 atoms, 216 k-points, bands at 39 k-points, spin-polarised): 22 s on 4 vCPUs (AMD EPYC).", "PBEsol+U DFPT permittivity and Born charges with their ground state (8 atoms, 120 k-points, further k-points of its own for the field's response, spin-polarised): 32 s on 16 vCPUs (AMD EPYC).", "phono3py and FourPhonon, phonon Boltzmann transport with three-phonon scattering and randomly sampled four-phonon processes, after a fit of force constants to given forces (8 atoms, 1,170 three-phonon q-points): 8.0 min on 16 vCPUs (AMD EPYC).", "Together these used 14 vCPU-hours."]}}